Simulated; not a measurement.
{"formula": "BaTm2ZnO5", "space_group": "Pnma", "property": "relaxed structure and formation energy", "method": {"name": "r²SCAN", "program": "our DFT code", "known_error": "On compounds of trivalent lanthanides with 4f in the core in our tests, it missed measured volumes by 1.5% and five formation enthalpies by 0.1 eV per atom on average. Its competing phases and elements may have used one too. Put on one zero, their energies agreed within 0.13 meV per atom in nine of ten, but about one magnetic run in fifty ended in another state."}, "notes": ["The hull is built from a list of measured and predicted phases of these elements, in the same method. Most of those were relaxed by a learned potential and then loosely by DFT, which in a few left the potential's cell as it was.", "A label such as Tm1 counts that element's sites, in the structure's order.", "The formation energy is relative to bcc Ba, hcp Tm (taken without spin, though weak 5d moments would lower that metal by about 25 meV per atom in r²SCAN with 4f frozen), hcp Zn and O₂ molecules.", "Our list of phases has no other structure of this formula, so none was compared.", "Tm is calculated as trivalent, with its 4f electrons held in the core, so their moment and levels are left out. Its PAW file is pslibrary's, regenerated with an added f projector that was set by agreement with VASP.", "Holding 4f in the core leaves false steps in formation energy from one lanthanide to the next. In our tests against measurement, and relative to La₂O₃, the sesquioxides in plain r²SCAN are bound too weakly by 0.4 eV for each Pr, 0.25 for Nd and 0.1 for Sm, and too strongly by up to 0.1 for Tb to Er and 0.2 for Tm. Gd's and Lu's, with 4f in the valence, are 0.15 and 0.2 too weak on that scale. The steps are smaller in alloys. The energy above the hull mostly cancels these steps. A frozen 4f shell overstates the lanthanides' contraction. In our r²SCAN tests against measured cells, insulators' volumes were typically 2% too large with Pr or Nd and 1 to 2% too small with Dy to Tm, against 0.5% too large with Y, La or Lu. Tm's empty 4f level may really lie below the conduction band, and narrow the gap.", "The gap in r²SCAN is usually too narrow, unless a real 4f level lies inside it."], "structure": {"cell": {"a": 12.168, "b": 5.64, "c": 6.968}, "sites": [["Ba", "4c", 0.1008, 0.25, 0.0781], ["Tm", "4c", 0.2079, 0.25, 0.6213], ["Tm", "4c", 0.4256, 0.25, 0.9012], ["Zn", "4c", 0.349, 0.25, 0.3092], ["O", "4c", 0.3979, 0.25, 0.5787], ["O", "8d", 0.0659, 0.5006, 0.6639], ["O", "8d", 0.2246, 0.5004, 0.3617]], "relaxed_in": "r²SCAN", "before_relaxation": {"source": "a measured one from the Crystallography Open Database", "space_group": "Pnma", "cell": {"a": 12.254, "b": 5.678, "c": 7.019}, "sites": [["Ba", "4c", 0.1001, 0.25, 0.0765], ["Tm", "4c", 0.2065, 0.25, 0.6208], ["Tm", "4c", 0.4278, 0.25, 0.8963], ["Zn", "4c", 0.3445, 0.25, 0.3092], ["O", "4c", 0.4029, 0.25, 0.61], ["O", "8d", 0.0769, 0.526, 0.672], ["O", "8d", 0.231, 0.501, 0.367]]}}, "values": {"formation_energy_eV_per_atom": -3.239, "energy_above_hull_meV_per_atom": 3, "band_gap_eV": 3.68, "gap_is_direct": true, "least_direct_gap_eV": 3.68, "density_g_per_cm3": 8.62, "volume_Å3_per_atom": 13.28, "magnetic_order_without_4f_moments": "none", "dimensions_of_bonding": 3, "is_polar": false, "nearest_neighbours_Å": {"Zn–O": 1.97, "Tm–O": 2.25, "Ba–O": 2.7}, "neighbours": {"Ba": "11 O at 2.70 to 3.24 Å and 1 Zn at 3.16 Å", "Tm1 and Tm2": "7 O at 2.25 to 2.34 Å and 1 Zn at 2.77 to 2.99 Å", "Zn": "5 O (1 at 1.97, 2 at 2.02 and 2 at 2.10 Å) and 2 Tm at 2.77 and 2.99 Å [ZnO₅ square pyramid]", "O1": "1 Zn at 1.97 Å, 2 Tm at 2.27 and 2.33 Å and 3 Ba (1 at 2.70 and 2 at 2.82 Å)", "O2 and O3": "1 Zn at 2.02 to 2.10 Å, 3 Tm at 2.25 to 2.34 Å and 2 Ba at 2.86 to 3.24 Å"}, "shortest_distances_of_other_pairs_Å": {"Tm–Tm": 3.29, "Ba–Tm": 3.44, "Ba–Ba": 3.89}, "lowest_mixture_of_other_formulas": [{"formula": "Ba5Tm8Zn4O21", "space_group": "I4/m", "share_of_atoms": 0.844, "formation_energy_eV_per_atom": -3.225, "structure_is_from": "the Materials Project"}, {"formula": "Tm2O3", "space_group": "Ia-3", "share_of_atoms": 0.111, "formation_energy_eV_per_atom": -4.015, "structure_is_from": "the Materials Project"}, {"formula": "ZnO", "space_group": "P6_3mc", "share_of_atoms": 0.044, "formation_energy_eV_per_atom": -1.636, "structure_is_from": "the Materials Project"}], "energy_above_that_mixture_meV_per_atom": 3}, "measured": ["Measured at an unlisted temperature: a = 12.254 Å, b = 5.678 Å and c = 7.019 Å (Kaduk et al., Journal of Research of the National Institute of Standards and Technology, 1999; COD 1521353). The relaxed volume is 2.1% smaller. In the measured cell, the relaxed fractional coordinates put every atom within 0.23 Å of its measured place.", "Measured: volume 13.57 Å³/atom (diffraction)."], "notes_on_the_results": {"notes": ["DFT reaches this structure both by itself and after a learned potential has taken the relaxation's first steps. No distortion of lower symmetry was looked for, except any that an order of spins or orbitals brings, so the crystal may be unstable against one.", "Through its 11 O, Ba shares faces with 2 Ba, 6 Tm and 3 Zn, edges with 3 Tm and 1 Zn, and corners with 6 Ba and 5 Tm. Through its 7 O, Tm1 shares faces with 3 Ba, 1 Tm and 1 Zn, edges with 1 Ba, 3 Tm and 2 Zn, and corners with 3 Ba and 4 Tm. Through its 7 O, Tm2 shares faces with 3 Ba and 1 Tm, edges with 2 Ba, 5 Tm and 1 Zn, and corners with 2 Ba and 5 Zn. Through its 5 O, Zn shares faces with 3 Ba and 1 Tm, edges with 1 Ba and 3 Tm, and corners with 5 Tm.", "The relaxed crystal is itself among the listed phases, one from the Materials Project, and the Materials Project or the COD lists a sample in its space group.", "No moments survive from a start with parallel spins.", "The band gap is direct, at Γ."]}, "run_times": {"relaxation_and_ground_state": ["The learned potential PET-OMat, first guess at the structure, which DFT may not use (36 atoms): 8 s on 4 vCPUs (Intel Xeon).", "Our DFT code, r²SCAN single point, 3 runs (36 atoms): from 27 s (80 k-points) to 30 s (24 k-points, spin-polarised) on 16 vCPUs (Intel Xeon), summing to 86 s.", "Our DFT code, r²SCAN relaxation, 2 runs (36 atoms): 17 s (24 k-points, 5 steps) and 20 s (18 k-points, 6 steps) on 16 vCPUs (Intel Xeon).", "Our DFT code, r²SCAN single point with band energies (36 atoms, 24 k-points, bands at 60 k-points): 33 s on 16 vCPUs (Intel Xeon).", "Our DFT code, r²SCAN single point with band energies (36 atoms, 24 k-points, bands at 4 k-points): 27 s on 4 vCPUs (AMD EPYC).", "Together these used 44 vCPU-minutes."]}}